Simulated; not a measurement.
{"formula": "Ti2Ge", "space_group": "I4/mcm", "property": "electric field gradients and quadrupole couplings", "method": {"name": "r²SCAN", "program": "dft", "known_error": "In our tests on 74 crystals, 83 quadrupole couplings of various elements lay typically 10% from the measured ones, and within 25% four times in five, though small ones can be far off."}, "notes": ["The gradients are for atoms at rest. Vzz is the tensor's principal value of largest size. A coupling is the size of eQVzz/h, for the isotope's tabulated quadrupole moment Q (Stone, IAEA, INDC(NDS)-0833, 2021)."], "caution": "Some of these results are doubtful; see the notes after them.", "structure": {"cell": {"a": 6.184, "c": 5.064}, "sites": [["Ti", "8h", 0.1517, 0.6517, 0], ["Ge", "4a", 0, 0, 0.25]], "relaxed_in": "r²SCAN", "starting_structure": "a calculated one from the Alexandria database"}, "values": {"sites": {"Ti": {"Vzz_1e21_V_per_m2": -0.88, "asymmetry": 0.65, "Vzz_axis": "along c", "isotope": "49Ti", "quadrupole_coupling_size_MHz": 5.26, "highest_NQR_line_MHz": 1.08}, "Ge": {"Vzz_1e21_V_per_m2": 12.1, "asymmetry": 0.0, "isotope": "73Ge", "quadrupole_coupling_size_MHz": 57.5, "highest_NQR_line_MHz": 9.59}}}, "ground_state": {"method": "r²SCAN", "program": "dft", "energy_above_hull_meV_per_atom": 60, "magnetic_order": "none"}, "notes_on_the_results": {"notes": ["At Ge, a coarser mesh of k-points may change the gradient by up to a quarter, or by 0.04 × 10²¹ V/m² where it is small.", "The remaining notes are on the crystal's structure and ground state.", "The crystal lies 60 meV per atom above another structure of this formula, one from Alexandria in space group P-62m."]}, "run_times": {"this_property": ["r²SCAN single point with electric field gradients (6 atoms, 16×16×16 k-mesh): 8 s on 16 vCPUs (AMD EPYC).", "r²SCAN single point with electric field gradients (6 atoms, 13×13×13 k-mesh): 10 s on 4 vCPUs (AMD EPYC).", "Together these used 2.8 vCPU-minutes."]}}